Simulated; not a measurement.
{"formula": "V4FeGe3", "space_group": "I4/mcm", "property": "electric field gradients and quadrupole couplings", "method": {"name": "r²SCAN", "program": "dft", "known_error": "In our tests on 74 crystals, none a known magnet or with a U, 83 quadrupole couplings lay typically 10% from the measured ones, but small ones can be far off, and in four salts with nearly degenerate d orbitals Fe's Mössbauer splittings were mostly 1.6 to 3 times too large."}, "notes": ["The gradients are for atoms at rest. Vzz is the tensor's principal value of largest size. A coupling is the size of eQVzz/h, for the isotope's tabulated quadrupole moment Q (Stone, IAEA, INDC(NDS)-0833, 2021). A site's number counts its element's sites in the structure's order.", "The remaining notes are on the crystal's structure and ground state.", "r²SCAN can give a metal moments that are too large, or that the real one lacks, and can choose the wrong order."], "caution": "Some of these results are doubtful; see the notes after them.", "values": {"sites": {"V": {"Vzz_1e21_V_per_m2": 2.09, "asymmetry": 0.85, "Vzz_axis": "at right angles to c", "isotope": "51V", "quadrupole_coupling_size_MHz": 2.63, "highest_NQR_line_MHz": 0.52}, "Fe": {"Vzz_1e21_V_per_m2": -7.17, "asymmetry": 0.0}, "Ge1": {"Vzz_1e21_V_per_m2": 8.46, "asymmetry": 0.0, "isotope": "73Ge", "quadrupole_coupling_size_MHz": 40.1, "highest_NQR_line_MHz": 6.69}, "Ge2": {"Vzz_1e21_V_per_m2": 5.55, "asymmetry": 0.33, "isotope": "73Ge", "quadrupole_coupling_size_MHz": 26.3, "highest_NQR_line_MHz": 4.35}}}, "structure": {"cell": {"a": 9.606, "c": 4.802}, "sites": [["V", "16k", 0.0794, 0.2252, 0], ["Fe", "4b", 0, 0.5, 0.25], ["Ge", "4a", 0, 0, 0.25], ["Ge", "8h", 0.1615, 0.6615, 0]], "relaxed_in": "r²SCAN", "starting_structure": "a calculated one from the Alexandria database"}, "ground_state": {"method": "r²SCAN", "program": "dft", "energy_above_hull_meV_per_atom": 0, "magnetic_order": "ferrimagnetic"}, "notes_on_the_results": {"notes": ["By Löwdin's projections, V's d orbitals hold 4.01 electrons, and dxy + dx²−y² − (dxz + dyz)/2 − dz² is +0.12, with z along the axis of Vzz. These counts move charge from anions to cations, so they compare only between sites with like neighbours, and to about 0.03 electron. A positive imbalance makes Vzz more positive, but uneven p orbitals, which aren't counted, often outweigh it.", "At Fe, Ge1 and Ge2, a coarser mesh of k-points may change the gradient by up to a quarter, or by 0.04 × 10²¹ V/m² where it is small.", "The gradients are those of the magnetic state, whose order, uneven filling of the orbitals or slight distortion can give a site a gradient or an asymmetry that the structure's symmetry forbids. Where it makes a site's atoms differ, the largest is given. Vzz runs from −1.97 to +2.09 at V. An NQR line leaves out the hyperfine field of that order, which would split it.", "Where the asymmetry is near 1, Vzz's sign and axis say little.", "The remaining notes are on the crystal's structure and ground state.", "In its magnetic order, a distortion shifts atoms by up to 0.02 Å, which is averaged out in the structure that is given."]}, "run_times": {"this_property": ["r²SCAN single point with electric field gradients, 2 runs (16 atoms, spin-polarised): 74 s (1,029 k-points) and 1.7 min (375 k-points) on 16 vCPUs.", "r²SCAN single point (16 atoms, 375 k-points, spin-polarised): 1.9 min on 16 vCPUs (Intel Xeon).", "Together these used 77 vCPU-minutes."]}}